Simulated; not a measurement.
{"property": "capture of carriers at a defect's level", "host": "bixbyite In₂O₃", "formula": "In2O3", "space_group": "Ia-3", "defect": "Ga on a site of In next to Si on a site of In", "symbol": "Ga_In–Si_In", "level": "(+2/+1)", "lies_on": "site 2 of In's 2 kinds (6 O at a mean 2.19 Å in the crystal) and site 2 of In's 2 kinds (6 O at a mean 2.19 Å in the crystal)", "series": ["Capture at the levels of Ga_In–Si_In in bixbyite In₂O₃", "Capture at the (+2/+1) level of Ga_In in bixbyite In₂O₃, alone and with a neighbouring defect", "Capture at the (+2/+1) level of Si_In in bixbyite In₂O₃, alone and with a neighbouring defect"], "method": "Every value is calculated by DFT, and not measured, in our plane-wave PAW DFT code. Each is under its method's name: the screened hybrid HSE06; DD-r²SCAN, which is r²SCAN with a share of 1/ε∞ = 0.232 of unscreened exact exchange; the middle-range hybrid HISS; or plain r²SCAN, whose gap is too narrow. The cell has 160 sites, on r²SCAN's lattice, with one mean-value k-point and smooth cutoffs centred on 510 eV (HSE06 and HISS) and 540 eV (DD-r²SCAN and r²SCAN). Each charge's start came from a search of many sites, shapes and spins in r²SCAN and HSE06, on an earlier build. HSE06 relaxed those starts. To find two states that a downhill path joins, one charge's structure is then given the other charge and relaxed. Each method relaxed both states at those spins, and followed each along the line through the minima, with closed shells kept unpolarised. Lower electronic states were searched for at both minima's structures, and not at the other points. The points take a looser SCF tolerance than the default, which moved a test's energy by under 0.2 meV. Where the carrier leaves its orbital on the defect, the difference of the two curves is extended as a straight line. Levels have Kumagai and Oba's correction (Phys. Rev. B 89, 195205), and count from that method's own band edges. The ions beyond the cell are added, as a second vibration that a point charge displaces, to the relaxation energies, Huang–Rhys factors, light, barriers and cross-sections. Cross-sections follow Alkauskas, Yan and Van de Walle (Phys. Rev. B 90, 075202), on each method's anharmonic curves. All take HSE06's electron–phonon coupling with the bands within 26 meV of the edge, uncorrected for the cell's charge, and a point charge's Sommerfeld factor at HSE06's harmonic mean mass. That analysis is by our own code. There is no spin–orbit coupling, dispersion term, vibrational entropy or narrowing of the gap by vibrations.", "lab_check": {"result": "This kind missed most of the marks that were set before it was compared with measurements. Only its levels passed. The figures are HSE06's, mostly for Si, Ge and GaN, and no gate oxide or silicon nitride was checked.", "levels": "Passed in HSE06 and DD-r²SCAN, and missed in the other two. 55 of 57 were found, and missed by 0.13 eV on average (10% of the gap), and by up to 0.67. DD-r²SCAN's missed by 0.13, HISS's by 0.18 and r²SCAN's by 0.28. Differences within a host missed by 0.14 eV, which is 90% of their mean size, though those over 0.2 eV had the right sign in 93% of pairs. The only three in oxides (Ga₂O₃ and ZnO) were all about 0.4 eV too shallow (34 to 71% of their depth). HSE06's gaps of GaN and AlN are 8% too narrow, and the other hybrids' 5 to 16% too wide. Oxides' gaps may be further off.", "relaxation_energies": "Missed. 20 were too large by 0.17 eV on average (53% of the measured mean), as an offset and not a factor, and the other hybrids' were larger still. In GaN about 0.07 eV of that comes from how the measured ones are defined. Changes within a host were good to 28%, and those over 0.1 eV had the right sign in 96% of pairs. Ten phonon energies were 37% too low, largely as they leave out the ions beyond the cell.", "light": "Missed. All 16 energies were too low, by 0.45 eV on average (17%; DD-r²SCAN's missed by 12% and HISS's by 11%) and by up to 1.3 in ZnO, though changes over 0.2 eV within a host all had the right sign. Ten widths in GaN were within 11% on average, but their order was unreliable.", "cross_sections": "Missed badly. 30 of 44 got a value. The 16 that release under three times their relaxation energy were off by a median factor of 10, and by up to 10⁵. The other 14 were off by a median factor of about 6,000, and by up to 10¹⁰ or more, nearly all too low, as were all 7 at attractive centres.", "barriers": "Missed. The cross-sections' own had a value for only 11, which missed by 0.02 eV on average, or as much as their size. Of the 16 classical barriers on the curves, 8 were under 0.1 eV, and the rest were 0.12 to 2.3 eV. So a high barrier or a small cross-section here doesn't show that the real capture is slow."}, "known_error": "A random sample, of 69 levels of 25 defects, was repeated in HSE06 in a cell about twice as large, at one k-point. In gaps over 2 eV the levels moved by 0.3% of the gap on average, the relaxation energies by 1.5% of their mean and the barriers by 5% of theirs. In narrower gaps those were 1.3%, 7% and 27%, the last mostly in a few cases. Cross-sections typically moved under twofold, but at worst by over 10⁵ (in Ge). By the later, fuller set of those repeats, about one in nine distances between the minima, and one in seven Huang–Rhys factors, moved by 10% or more. Searching 26 crossings in all coordinates changed their barriers by about 20% of their mean, and lowered 5 by over 0.1 eV. In a small cell, VASP's HSE06 repeated 172 sums of the two relaxation energies to 0.3% of their mean in the wider gaps, and to 0.5% in the narrower. In one more it ended in another electronic state, and was 55% higher. A barrier that rests on an extended curve is rough. Searching 61 defects again, with three times the random moves, found a lower state at 7 of their 183 stable charges (4%).", "definitions": "Q is the mass-weighted distance along the straight line from the higher charge's minimum (x = 0) to the lower's (x = 1). A charge's relaxation energy is its energy at the other's structure above its own minimum. Its phonon energy is from the cell's curvature along Q about that minimum, and its Huang–Rhys factor counts the phonons in its relaxation. A barrier on the curves is the least classical energy at which the two states meet, with the carrier at its band's edge. Tunnelling or a crossing off the line can make a real activation energy far lower, and a repulsive centre's field adds to it. Marcus's is (released − λ)²/4λ, for the mean relaxation energy λ, where the two are within twofold. A capture is inverted if it releases more than the final charge's relaxation energy. Light's energies are vertical ones, between the level and that band's edge. They're given where they lie in the gap and both charges keep the carrier on the defect, and don't show that it glows. A width is at half height, for a Gaussian. It takes one vibration along the line for all those in the cell, and so is narrower than they would give wherever soft and stiff ones both take part. A cross-section is for direct capture by many phonons alone, into one final structure, and is the coefficient over √(3kT/m), with the density-of-states mass. It leaves out capture through excited or hydrogen-like states, other vibrations, Auger capture and light, so a real one can be far larger. The carrier is taken to be in its band, though many oxides trap holes by themselves. A host's atom between the sites, with an empty site beside it, has sometimes just swung aside by about 1 Å, with its bonds whole. A small v is a vacancy.", "notes_with_values_in_HSE06_unless_they_name_another_method": ["In this host HSE06 traps a hole with no defect, about 0.12 eV from its band's edge. So a defect binds one only by as much as its level is deeper than that.", "Some of these results are doubtful; see the notes after them."], "band_gap_eV": {"HSE06": 2.6, "DD-r²SCAN": 3.52, "HISS": 3.55, "r²SCAN": 1.67}, "level_above_valence_band_eV": {"HSE06": 0.7, "DD-r²SCAN": 1.27, "HISS": 1.22, "r²SCAN": 0.06}, "distance_between_the_minima_u½Å": {"HSE06": 3.44, "DD-r²SCAN": 3.22, "HISS": 3.4, "r²SCAN": 2.96}, "longest_move_of_an_atom_Å": {"HSE06": 0.31, "DD-r²SCAN": 0.22, "HISS": 0.24, "r²SCAN": 0.26}, "part_of_each_relaxation_energy_from_ions_beyond_the_cell_eV": 0.22, "states": [{"charge": 2, "net_spin_μB": 1, "structure_in_HSE06": "One Ga lies on a 6-fold site of In, with 5 O at 1.90 to 2.02 Å. One Si lies 0.38 Å from a 6-fold site of In, with 4 O at 1.66 to 1.68 Å. Those two atoms are 3.90 Å apart.", "relaxation_is_a_rough_one_from_an_extended_curve_in": "r²SCAN", "relaxation_energy_eV": {"HSE06": 1.04, "DD-r²SCAN": 1.23, "HISS": 1.36, "r²SCAN": 0.82}, "phonon_energy_meV": {"HSE06": 26, "DD-r²SCAN": 29, "HISS": 29, "r²SCAN": 25}, "Huang_Rhys_factor": {"HSE06": 34.0, "DD-r²SCAN": 38.0, "HISS": 43.0, "r²SCAN": 27.0}}, {"charge": 1, "net_spin_μB": 0, "structure_in_HSE06": "One Ga lies on a 6-fold site of In, with 5 O at 1.90 to 2.17 Å. One Si lies 0.33 Å from a 6-fold site of In, with 4 O at 1.67 to 1.69 Å. Those two atoms are 3.73 Å apart.", "relaxation_energy_eV": {"HSE06": 1.51, "DD-r²SCAN": 1.35, "HISS": 1.44, "r²SCAN": 1.21}, "phonon_energy_meV": {"HSE06": 31, "DD-r²SCAN": 32, "HISS": 31, "r²SCAN": 32}, "Huang_Rhys_factor": {"HSE06": 45.0, "DD-r²SCAN": 39.0, "HISS": 42.0, "r²SCAN": 34.0}}], "electron_capture": {"reaction": "Ga_In–Si_In(+2) + e⁻ → Ga_In–Si_In(+1)", "centre": "attractive", "energy_released_eV": {"HSE06": 1.9, "DD-r²SCAN": 2.25, "HISS": 2.33, "r²SCAN": 1.6}, "barrier_rests_on_an_extended_curve_in": "r²SCAN", "barrier_on_the_curves_eV": {"HSE06": 0.02, "r²SCAN": 0.03}, "Marcus's_barrier_eV": {"HSE06": 0.08, "DD-r²SCAN": 0.18, "HISS": 0.15, "r²SCAN": 0.09}, "emitted_light_eV": {"HSE06": 0.4, "DD-r²SCAN": 0.9, "HISS": 0.88, "r²SCAN": 0.4}, "its_width_at_0_K_eV": {"DD-r²SCAN": 0.52, "HISS": 0.53}, "absorbed_light_that_frees_the_carrier_eV": {"DD-r²SCAN": 3.47}, "doubts_on_the_cross_section": "In HSE06 and r²SCAN the curves cross close to the minimum at which the coupling was taken, where a coupling that is linear in the move vanishes, so the cross-section may be off tenfold or more, mostly by being too small. With the coupling at Ga_In–Si_In(+1) instead, HSE06 gives 2.4e-16 cm², though that coupling may be another orbital's.", "direct_multiphonon_cross_section_at_300_K_cm²": {"HSE06": 2e-14, "DD-r²SCAN": 2.1e-15, "HISS": 2.5e-15, "r²SCAN": 2.3e-14}, "its_range_among_the_hybrids_in_decades": 1.0, "in_HSE06": {"coupling_eV_per_u½Å": 0.12, "coupling_taken_at": "Ga_In–Si_In(+2)", "Sommerfeld_factor_at_300_K": 14.0, "coefficient_at_300_K_cm³_per_s": 5e-07, "cross_section_cm²": {"150 K": 2.9e-14, "450 K": 1.5e-14}, "its_activation_energy_near_300_K_eV": -0.02}}, "hole_capture": {"reaction": "Ga_In–Si_In(+1) + h⁺ → Ga_In–Si_In(+2)", "centre": "repulsive", "energy_released_eV": {"HSE06": 0.7, "DD-r²SCAN": 1.27, "HISS": 1.22, "r²SCAN": 0.06}, "barrier_rests_on_an_extended_curve_in": "HSE06 and r²SCAN", "barrier_on_the_curves_eV": {"HSE06": 0.05, "DD-r²SCAN": 0.0, "HISS": 0.0}, "Marcus's_barrier_eV": {"HSE06": 0.06, "DD-r²SCAN": 0.0, "HISS": 0.01, "r²SCAN": 0.22}, "absorbed_light_that_frees_the_carrier_eV": {"HSE06": 2.21, "DD-r²SCAN": 2.62, "HISS": 2.66, "r²SCAN": 1.27}, "doubts_on_the_cross_section": "A point charge overstates the repulsion of so heavy or weakly screened a carrier.", "direct_multiphonon_cross_section_at_300_K_cm²": {"HSE06": 4.8e-21, "DD-r²SCAN": 2.8e-20, "HISS": 2.3e-20, "r²SCAN": 9.6e-24}, "its_range_among_the_hybrids_in_decades": 0.8, "in_HSE06": {"coupling_eV_per_u½Å": 0.012, "coupling_taken_at": "Ga_In–Si_In(+2)", "Sommerfeld_factor_at_300_K": 3.1e-06, "coefficient_at_300_K_cm³_per_s": 2.5e-14, "cross_section_cm²": {"150 K": 6.2e-23, "450 K": 3.8e-20}, "its_activation_energy_near_300_K_eV": 0.14}}, "agreement_between_methods": {"the_level_lies": {"in the gap's lower half": "HSE06, DD-r²SCAN, HISS and r²SCAN"}, "the_lower_barrier_on_the_curves_is": {"neither, within 0.05 eV or both too high": "HSE06", "the hole's": "DD-r²SCAN and HISS", "the electron's": "r²SCAN"}, "the_electron's_capture_is": {"inverted": "HSE06, DD-r²SCAN, HISS and r²SCAN"}, "the_hole's_capture_is": {"not inverted": "HSE06, HISS and r²SCAN", "inverted": "DD-r²SCAN"}, "range_of_λ_among_the_hybrids_as_percent_of_its_mean": 10}, "atoms_in_HSE06": {"orbital_that_takes_the_carrier": "By Löwdin's projections at x = 0.5 and one k-point, which can make like atoms differ, it has 61% on O6 (mostly p) and 24% on O1 (mostly p), and 2% on the half of the atoms that is furthest from the defect.", "bonds_and_near_distances_that_change_most_Å_from_+2_to_+1": ["O1–O6 2.31 → 2.75", "In3–O1 2.563 → 2.316", "In4–O1 2.581 → 2.346", "O6–In2 2.308 → 2.124", "In1–O6 2.308 → 2.142", "O9–Ga1 2.025 → 2.167", "In3–O11 2.244 → 2.326"], "columns": "atom | place at x = 0, in Å from the defect's middle | move to x = 1, in Å | moments at x = 0 and 1, in μB | Bader charges likewise", "nearest_atoms": ["Ga1 | -0.19 -1.37 1.38 | 0.14 0.07 -0.07 | 0.00 0.00 | 2.00 1.99", "Si1 | 0.19 1.37 -1.38 | -0.13 -0.04 0.05 | 0.00 0.00 | 3.27 3.27", "O1 | -0.81 0.57 -0.33 | -0.30 0.05 -0.05 | 0.30 0.00 | -1.36 -1.54", "O2 | -0.78 2.40 -2.24 | -0.05 0.02 -0.01 | 0.01 0.00 | -1.53 -1.52", "O3 | 1.30 0.51 -2.32 | -0.11 0.00 0.03 | 0.00 0.00 | -1.53 -1.54", "O4 | 1.16 2.40 -0.46 | -0.12 -0.03 0.04 | 0.00 0.00 | -1.51 -1.52", "O5 | 1.25 -2.17 2.33 | 0.01 -0.04 0.04 | 0.02 0.00 | -1.32 -1.32", "O6 | 1.18 -0.35 0.40 | 0.15 -0.04 -0.01 | 0.63 0.00 | -0.92 -1.31", "O7 | -0.95 0.05 2.53 | 0.05 0.00 -0.03 | 0.00 0.00 | -1.30 -1.31", "O8 | -0.92 -2.36 -0.18 | 0.04 0.01 -0.01 | 0.00 0.00 | -1.31 -1.31", "O9 | -1.42 -2.60 2.42 | 0.01 0.01 -0.01 | 0.00 0.00 | -1.31 -1.31", "O10 | -1.25 -0.32 -2.92 | -0.05 -0.01 -0.05 | 0.00 0.00 | -1.29 -1.30", "In1 | 2.64 1.36 0.91 | -0.06 -0.09 0.00 | 0.00 0.00 | 1.99 1.98", "In2 | 2.53 -1.18 -1.27 | -0.03 -0.01 0.08 | 0.01 0.00 | 1.98 1.97", "In3 | -2.37 1.35 1.55 | 0.04 -0.02 -0.09 | 0.00 0.00 | 1.96 1.97", "In4 | -2.34 -1.22 -1.39 | 0.02 0.07 0.04 | 0.00 0.00 | 1.97 1.98", "O11 | -3.83 2.53 2.77 | 0.01 0.00 -0.01 | 0.00 0.00 | -1.31 -1.31"]}, "curves_in_HSE06": {"columns": "x | Q in u½Å | the cell's energy in eV above its own minimum, of Ga_In–Si_In(+2) | of Ga_In–Si_In(+1). Brackets mark a point that the curve leaves out, as one charge's electrons are changing their state there or before it, and a dash one that wasn't obtained.", "points": ["-1.42 | -4.89 | (2.110) | –", "-1.09 | -3.74 | 1.432 | –", "-0.75 | -2.57 | 0.627 | (3.441)", "-0.38 | -1.32 | 0.155 | 2.402", "0.00 | 0.00 | 0.000 | 1.283", "0.25 | 0.86 | 0.060 | 0.726", "0.50 | 1.72 | 0.233 | 0.325", "0.75 | 2.58 | 0.505 | 0.082", "1.00 | 3.44 | (0.822) | 0.000", "1.33 | 4.56 | (1.066) | 0.146", "1.66 | 5.71 | – | 0.610", "1.99 | 6.84 | – | 1.413", "2.33 | 8.00 | – | 2.616"]}, "host_crystal": {"primitive_cell_Å": ["5.0785 5.0785 5.0785", "5.0785 -5.0785 -5.0785", "-5.0785 5.0785 -5.0785"], "supercell_matrix": [[-1, 1, 0], [-1, -1, -2], [-1, -2, -1]], "nearest_image_Å": 14.4, "means_over_directions_in_r²SCAN": {"optical_permittivity": 4.31, "static_permittivity": 10.5, "mean_longitudinal_optical_phonon_meV": 70}, "masses_of_one_band_and_valley_in_HSE06": {"electron": {"density_of_states": 0.22, "harmonic_mean": 0.22}, "hole": {"density_of_states": 5.0, "harmonic_mean": 4.4}}}, "notes_on_the_results": {"notes_with_values_in_HSE06_unless_they_name_another_method": ["The search for starts, in HSE06 or r²SCAN, met a state well under its own lowest Ga_In–Si_In(+2), at this charge or another, in which the host had rearranged further or another defect had formed. That state wasn't taken as a start.", "This Ga_In–Si_In(+1) lies 0.05 eV above the lowest that was found at that charge. The level between the two charges' lowest states is at 0.65 eV from the valence band's edge.", "In HSE06 the carrier changes its orbital on the defect between the minima. The curves keep to one orbital, so barriers beyond that change are less sure."]}, "run_times": ["HSE06 relaxation and search for lower electronic states in our DFT code, 3 runs (160 atoms): 24 to 41 s each on one H100.", "HSE06 in our DFT code: both charges' relaxations, the points of both curves, and the searches for lower electronic states (160 atoms): 228 s on one H100.", "HSE06 relaxation of the perfect supercell, and band edges in the primitive cell, in our DFT code (160 atoms): 18 s on one H200.", "HSE06 electron–phonon couplings with the band edges in our DFT code (160 atoms): 219 s on one H100.", "DD-r²SCAN in our DFT code: both charges' relaxations, the points of both curves, and the searches for lower electronic states (160 atoms): 301 s on one H100.", "DD-r²SCAN relaxation of the perfect supercell, and band edges in the primitive cell, in our DFT code (160 atoms): 17 s on one H100.", "HISS in our DFT code: both charges' relaxations, the points of both curves, and the searches for lower electronic states (160 atoms): 452 s on one H100.", "HISS relaxation of the perfect supercell, and band edges in the primitive cell, in our DFT code (160 atoms): 38 s on one H200.", "r²SCAN in our DFT code: both charges' relaxations, the points of both curves, and the searches for lower electronic states (160 atoms): 1,036 s on 32 vCPUs (Intel Xeon 6975P-C).", "r²SCAN relaxation of the perfect supercell, and band edges in the primitive cell, in our DFT code (160 atoms): 28 s on 32 vCPUs (AMD EPYC)."]}